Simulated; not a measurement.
{"formula": "TlFeBr4", "space_group": "Pnna", "property": "effective masses", "method": {"name": "r²SCAN+U+rVV10 without spin–orbit coupling or phonons, as the bare bands' conductivity masses, averaged over each edge's carriers at 300 K", "program": "The DFT code and BoltzTraP2 26.3.1"}, "notes": ["A carrier's mass is the harmonic mean over directions.", "The distance to the next band is the least at one k-point, among the states within 0.1 eV of the edge.", "Spin–orbit coupling on its heavy atoms can change the masses markedly.", "The moments are held in their order, which a real crystal may have lost at 300 K. Another order, even of nearly the same energy, can halve or double a heavy mass.", "Values are capped at 50 mₑ. A heavier mass is only rough, and the interpolation's noise can make it far too light.", "These masses can depend strongly on the U, and with the same U two codes differed by a quarter in one of our tests. Real carriers in such a crystal may hop as small polarons, which are left out.", "Coordinates of k are in the reciprocal axes of the conventional cell.", "The remaining notes are on the crystal's structure and ground state.", "In our tests on five chlorides and bromides, the gap in r²SCAN with a U was up to 1.5 eV too narrow.", "r²SCAN+U+rVV10 can choose the wrong magnetic order, or give one to a crystal that really has none."], "caution": "Some of these results are doubtful; see the notes after them.", "structure": {"cell": {"a": 7.732, "b": 10.047, "c": 10.108}, "sites": [["Tl", "4d", 0.1695, 0.25, 0.25], ["Fe", "4c", 0.25, 0, 0.6819], ["Br", "8e", 0.0097, 0.0485, 0.8176], ["Br", "8e", 0.1644, 0.6819, 0.9497]], "relaxed_in": "r²SCAN+U+rVV10 (U = 2.5 eV on Fe)", "starting_structure": "a measured one from the Crystallography Open Database"}, "values": {"electron_mass_mₑ": 17, "electron_masses_by_direction_mₑ": {"along a": 11, "along c": 14, "along b": "over 50"}, "electron_density_of_states_mass_mₑ": 9.5, "effective_density_of_conduction_states_at_300_K_per_cm3": 7.4e+20, "conduction_bottom_at": "zone-boundary point k = (0, 0.5, 0)", "distance_to_the_next_conduction_band_of_its_spin_eV": 0.0, "hole_mass_mₑ": 4.1, "hole_masses_by_direction_mₑ": {"along c": 3.8, "along a": 3.8, "along b": 4.8}, "hole_density_of_states_mass_mₑ": 4.8, "effective_density_of_valence_states_at_300_K_per_cm3": 2.6e+20, "valence_top_at": "zone-boundary point k = (0, 0.5, 0)", "distance_to_the_next_valence_band_of_its_spin_eV": 0.0}, "ground_state": {"method": "r²SCAN+U+rVV10", "program": "dft", "energy_above_hull_meV_per_atom": 6, "magnetic_order": "antiferromagnetic"}, "notes_on_the_results": {"notes": ["Electrons, whose edge lies at the zone-boundary point k = (0, 0.5, 0): 10.7 mₑ along a, 13.8 along c and 110 along b, with a harmonic mean of 17.1. Their density-of-states mass, with all bands and valleys, is 9.55 mₑ. At the edge's own wavevector, the next band of its spin lies 0.13 eV higher. Among the states within 0.1 eV of the edge, that vertical distance falls to zero."], "on_the_method": {"known_error": "We have no test on magnets or on bands as narrow as its electrons' and holes', whose masses depend strongly on the functional and the U, and whose real carriers often hop as small polarons."}}, "run_times": {"this_property": ["r²SCAN+U+rVV10 single point with band energies, 6 runs (24 atoms, 54 k-points, spin-polarised): from 39 s (bands at 33 k-points) to 3.6 min (bands at 320 k-points) on 16 vCPUs (AMD EPYC), summing to 13 min.", "BoltzTraP2, band interpolation and Boltzmann transport (24 atoms, 36 bands, 476 irreducible k-points): 16 s on 4 vCPUs (AMD EPYC).", "Together these used 3.4 vCPU-hours."]}}